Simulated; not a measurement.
{"formula": "Zn2SnO4", "space_group": "P4_122", "property": "a dopant's or impurity's charge states, levels and formation energy", "of": {"defect": "Br on O's site", "site": ["O", "8d", 0.0103, 0.2554, 0.7561]}, "series": ["Guests on O's site in Zn2SnO4 (P4_122)", "Br on O's site in different crystals"], "results": {"r²SCAN": {"method": {"name": "r²SCAN supercell at one k-point, searched from several starting structures in PBEsol, corrected for its size, and set against HSE06's band edges, with the energies of the states that are stable or nearly so from a larger supercell of 280 atoms", "program": "VASP 6.6.1 for the supercells and the alignment of the band edges, and our DFT code for the host's permittivities, gap in HSE06 and competing phases, with our own scripts for the search, the relaxations and the size correction", "known_error": "As it's run here, 16 levels of single donors were 0.12 eV from measured ones on average, or 39% of their mean depth. It gave no value for 4 more, which may be the harder ones. The tests of the method as it's run here weren't blind: the calculation, and our rules for which values count, were refined after results on those cases had been seen, though nothing was fitted to them. With earlier builds and no larger supercell, a blind test missed our pass mark on 20 donors, whose depths were 0.15 eV from measured ones on average (75% of the mean depth). Formation energies were checked only for 8 interstitial 3d metals in Si, and were 0.43 eV (16%) from measured ones on average, and mostly too low.", "formation_energies": "They are VASP's, all lowered by 0.19 eV, which is our DFT code's difference from it on single points at a charge of +1, each with its own elements. That is because VASP's PAW files here are lighter."}, "values": {"host_band_gap_in_HSE06_eV": 3.27, "stable_charges": [1, 0], "further_charges_may_be_stable": true, "transition_levels": [{"charges": "+1/0", "rests_on": "a hydrogen-like model with r²SCAN's band mass", "above_valence_band_eV": 3.24, "below_conduction_band_eV": 0.03, "kind": "shallow donor"}], "formation_energy_with_fermi_level_at_valence_band_top_eV": {"+1": -0.92, "0": 2.33}, "formation_energy_with_fermi_level_in_mid_gap_eV": 0.72, "growth_for_these_energies": {"favours_the_defect": "most", "chemical_potentials_from_elements_at_0_K_eV": {"Br": -1.33, "O": -2.81}, "in_equilibrium_with": ["the phases into which the crystal would decompose, in its place", "elemental Sn", "solid ZnBr₂ from the Materials Project", "solid ZnO from the Materials Project", "solid SnO₂ from the Materials Project"]}}, "bader_charges": {"method": "Bader's partition of r²SCAN's density in our DFT code, on VASP's structures and spins, in units of e. They are usually much smaller than formal charges.", "by_the_cell's_charge": {"+1": {"guest": -0.52, "atom_that_it_replaces": -1.3, "nearest_neighbours": [{"element": "Zn", "count": 3, "mean_charge": 1.31, "in_the_perfect_crystal": 1.35}, {"element": "Sn", "count": 1, "mean_charge": 2.46, "in_the_perfect_crystal": 2.53}, {"element": "O", "count": 1, "mean_charge": -1.29, "in_the_perfect_crystal": -1.3}]}}}, "second_code": {"method": "Our DFT code repeated the stable states in r²SCAN as single points on VASP's structures and spins, with its own PAW files and its own energies of the elements. It then searched each for a lower electronic state, with the spin free and the atoms held. The structures, the band edges, any change in a larger supercell and any hydrogen-like estimate are taken from the first calculation, so those aren't checked.", "formation_energy_from_the_elements_in_mid_gap": {"VASP_eV": 2.38, "dft_eV": 2.2, "difference_as_percent": -7.8}, "search_by_charge": {"+1": "It found no state more than 0.05 eV lower."}}}, "HSE06": {"method": {"name": "HSE06 supercell at one k-point, with the atoms relaxed from where r²SCAN left them after a search in PBEsol, and corrected for its size, with r²SCAN's changes of energy in a larger supercell of 280 atoms", "program": "Our DFT code, after the semilocal runs in VASP 6.6.1, with our own scripts for the search, the relaxations and the size correction", "known_error": "As it's run here, 19 levels of single donors were 0.10 eV from measured ones on average, or 32% of their mean depth. It gave no value for 1 more, which may be the harder ones. The tests of the method as it's run here weren't blind: the calculation, and our rules for which values count, were refined after results on those cases had been seen, though nothing was fitted to them. With an earlier build of VASP, no larger supercell and the atoms held, a blind test missed our pass mark on 20 donors, whose depths were 0.13 eV from measured ones on average (59% of the mean depth)."}, "values": {"host_band_gap_eV": 3.31, "stable_charges": [1, 0], "further_charges_may_be_stable": true, "transition_levels": [{"charges": "+1/0", "rests_on": "a hydrogen-like model with r²SCAN's band mass", "above_valence_band_eV": 3.28, "below_conduction_band_eV": 0.03, "kind": "shallow donor"}]}}, "DD-RSH-CAM": {"method": {"name": "DD-RSH-CAM supercell at one k-point, with the atoms relaxed from where r²SCAN left them after a search in PBEsol, and corrected for its size, with r²SCAN's changes of energy in a larger supercell of 280 atoms", "program": "Our DFT code, after the semilocal runs in VASP 6.6.1, with our own scripts for the search, the relaxations and the size correction", "known_error": "As it's run here, 20 levels of single donors were 0.15 eV from measured ones on average, or 50% of their mean depth, and mostly too deep. The tests of the method as it's run here weren't blind: the calculation, and our rules for which values count, were refined after results on those cases had been seen, though nothing was fitted to them. With an earlier build of VASP, no larger supercell and the atoms held, a blind test missed our pass mark on 17 donors, whose depths were 0.19 eV from measured ones on average (79% of the mean depth)."}, "values": {"host_band_gap_eV": 4.78, "stable_charges": [1, 0], "further_charges_may_be_stable": true, "transition_levels": [{"charges": "+1/0", "rests_on": "a hydrogen-like model with r²SCAN's band mass", "above_valence_band_eV": 4.75, "below_conduction_band_eV": 0.03, "kind": "shallow donor"}]}}}, "agreement": "The functionals r²SCAN, HSE06 and DD-RSH-CAM agree that this defect can turn positive (a donor level), and that it is stable at a charge of +1 and 0. A level counts here however deep it is, and needn't dope the crystal. Further charges may be stable in each. The one level that can be compared is (+1/0): r²SCAN, HSE06 and DD-RSH-CAM make it shallow by the same hydrogen-like model, and differ by under 1% of the gap. These results aren't independent: the hybrids start from r²SCAN's structures and spins, or from each other's, and try no other charge, and r²SCAN takes HSE06's band edges.", "formation_energy_from_the_elements_in_mid_gap": {"about": "The guest comes from its element at 0 K, and any atom that it replaces returns to its own, so no compound limits their chemical potentials. The Fermi level is in the middle of HSE06's gap, and each method has its own lowest charge there. The elements have r²SCAN's structures and magnetic orders in each method, but for weak moments and moves worth under 0.05 eV, and any change that r²SCAN found in a larger supercell is added in each. Unless it's noted otherwise, the r²SCAN and rev-vdW-DF2 values are VASP's, shifted by our DFT code's difference from it on single points in r²SCAN. The HSE06 value comes from the same code and supercells as its levels, with no dispersion forces. The rev-vdW-DF2 value comes from single points in VASP on r²SCAN's structures and spins, at each charge within 0.5 eV of the lowest in r²SCAN. HSE06's and rev-vdW-DF2's formation energies haven't been checked against measurements.", "r²SCAN": {"program": "VASP, shifted towards our DFT code", "charge": 1, "energy_eV": 2.2}, "HSE06": {"program": "our DFT code", "charge": 1, "energy_eV": 2.13, "by_charge_with_fermi_level_at_valence_band_top_eV": {"+1": 0.47}}, "rev-vdW-DF2": {"program": "VASP, shifted towards our DFT code", "charge": 1, "energy_eV": 2.37}, "agreement": {"on_the_sign": "they agree", "spread_eV": 0.24, "spread_as_percent_of_the_mean_size": 11}}, "explaining_quantities": {"about": "These are for the first supercell, and the charges that came out stable, except those whose energy is only an estimate. Each functional relaxes from the last one's structure, and stops once it's predicted to gain under 8 meV more (16 in r²SCAN, after its first step), so distances may be a few hundredths of an Å off its own minimum, or still the last one's. One k-point can split bonds that should be equal, by as much as 6% for a soft centre in a narrow gap, and so a splitting of that size doesn't show a real distortion. A guest's move off its site may be false too. Orbitals are Kohn–Sham ones at the supercell's one k-point, which misses the band edges, and count from that functional's own valence-band top with no correction for the cell's charge, so they aren't transition levels. The nearest atoms needn't all be bonded.", "host_band_edges_on_r²SCAN's_structure_with_the_mean_potentials_aligned": {"r²SCAN": {"valence_band_top_eV": 0.0, "conduction_band_bottom_eV": 2.01}, "HSE06": {"valence_band_top_eV": -0.96, "conduction_band_bottom_eV": 2.31}}, "host_static_permittivity_in_r²SCAN_principal_values": [10.9, 10.9, 10.9], "r²SCAN": {"moments_and_shares": "within VASP's atomic spheres", "nearest_atoms_of_the_replaced_atom_Å": {"Zn": [1.97, 2.05, 2.11], "Sn": [2.03]}, "by_charge": {"+1": {"nearest_atoms_Å": {"Zn": [2.48, 2.49, 2.54], "Sn": [2.56], "O": [3.0, 3.06, 3.06, 3.07, 3.09, 3.09, 3.1]}, "guest_off_its_site_Å": 0.41, "largest_move_of_a_host_atom_Å": 0.91, "the_cell's_moment_μB": 0, "highest_filled_orbital": {"eV": -0.04, "percent_on_the_guest": 1}, "lowest_empty_orbital": {"eV": 2.73, "percent_on_the_guest": 1}}}}, "HSE06": {"moments_and_shares": "Hirshfeld's and Voronoi's, in our DFT code", "nearest_atoms_of_the_replaced_atom_Å": {"Zn": [1.98, 2.05, 2.11], "Sn": [2.03]}, "by_charge": {"+1": {"nearest_atoms_Å": {"Zn": [2.47, 2.48, 2.54], "Sn": [2.56], "O": [3.01, 3.05, 3.06, 3.07]}, "guest_off_its_site_Å": 0.41, "largest_move_of_a_host_atom_Å": 0.89, "the_cell's_moment_μB": 0, "highest_filled_orbital": {"eV": -0.03, "percent_on_the_guest": 6}, "lowest_empty_orbital": {"eV": 4.03, "percent_on_the_guest": 1}}}}, "DD-RSH-CAM": {"moments_and_shares": "Hirshfeld's and Voronoi's, in our DFT code", "nearest_atoms_of_the_replaced_atom_Å": {"Zn": [1.99, 2.05, 2.12], "Sn": [2.02]}, "by_charge": {"+1": {"nearest_atoms_Å": {"Zn": [2.48, 2.48, 2.54], "Sn": [2.56], "O": [3.03, 3.06, 3.08, 3.08]}, "guest_off_its_site_Å": 0.41, "largest_move_of_a_host_atom_Å": 0.88, "the_cell's_moment_μB": 0, "highest_filled_orbital": {"eV": 0.04, "percent_on_the_guest": 22}, "lowest_empty_orbital": {"eV": 5.52, "percent_on_the_guest": 1}}}}}, "structure": {"host": {"relaxed_in": "r²SCAN", "relaxed_by": "our DFT code", "cell": {"a": 6.133, "c": 8.615}, "sites": [["Zn", "4a", 0, 0.225, 0], ["Zn", "4c", 0.2538, 0.2538, 0.375], ["Sn", "4b", 0.5, 0.2339, 0], ["O", "8d", 0.0103, 0.2554, 0.7561], ["O", "8d", 0.2574, 0.4776, 0.9901]], "starting_structure": "a calculated one from the Alexandria database"}, "defect_in_r²SCAN": {"supercell_vectors_Å": [[6.133, 6.133, -8.615], [6.133, -6.133, -8.615], [-6.133, 6.133, -8.615]], "the_16_nearest_atoms_from_the_guest_by_charge_Å": {"+1": [["Zn", 1.89, -1.59, 0.2], ["Zn", -2.03, 0.08, -1.43], ["Zn", 0.34, -0.13, 2.51], ["Sn", 1.87, 1.73, 0.2], ["O", -1.37, -1.57, -2.16], ["O", -1.29, -1.41, 2.39], ["O", 0.37, -3.04, 0.1], ["O", -3.06, 0.1, 0.22], ["O", -1.37, 1.76, -2.15], ["O", -1.29, 1.46, 2.4], ["O", 1.87, -1.53, -1.94], ["O", 0.38, 3.12, 0.12], ["O", 1.9, 1.77, -1.88], ["O", 3.21, 0.12, 0.25], ["O", 1.85, 1.44, 2.23], ["O", 1.88, -1.4, 2.26]]}}}, "notes": {"on all the methods": ["Charges from +1 to −1 were calculated, in a supercell of 112 atoms whose images lie 12.2 Å apart. There, at one mean-value k-point, away from Γ, VASP relaxed 32 defect structures with PBEsol, and then, with r²SCAN, the best at each charge that the defect held. A relaxation stops, often at its first step in the second functional, once it is predicted to gain under 4 meV more in the first or 8 meV in the second (16 after its first step), and that gain is counted. One that runs out of steps may have up to 50 meV left. The size correction (after Kumagai and Oba) uses a static permittivity of 10.9. Of the structures in PBEsol, 4 began from random distortions on the reported site, at a charge of +1. Where PBEsol left other forms near the best there, the lowest few were relaxed in r²SCAN too. That stage found no clearly lower state that is counted. Each of two sites of O had its own search through the charges. The numbers here are for the site O1, on which the defect costs least in r²SCAN, to within 0.05 eV, at a charge of +1.", "At a charge of −1 the extra electrons spread widely from each of the search's usual starting structures that settled in PBEsol, whose conduction band lies too low. So four distorted starting structures were relaxed again at a k-point where that band lies 0.85 eV higher. None gave a settled structure with those electrons localised in the gap. A DX centre isn't ruled out.", "The levels on the other site are only for information, and are from r²SCAN's energies in the first supercell, counted from HSE06's valence-band top. On O2 it costs 0.51 eV more in mid-gap, and has (+1/0) shallow, about 0.028 eV from the conduction-band bottom by a hydrogen-like model.", "Only the nearest neighbours are listed, so longer bonds may be left out.", "An element's sites are numbered in the order in which the structure lists them.", "Every value leaves out spin–orbit coupling, which in r²SCAN hardly changes the host's gap.", "The host was relaxed with its symmetry kept. On a coarser k-mesh that both codes took, VASP's gap with the supercell's PAW files differs from our DFT code's in HSE06 by −0.052 eV (−1.6%), and in DD-RSH-CAM by −0.070 eV (−1.5%). The conduction-band bottom is set by our DFT code's gap, so depths below it from VASP's cells would change by as much against VASP's own.", "DD-RSH-CAM's share of exact exchange comes from the electronic permittivity in r²SCAN, and wasn't made self-consistent. Fitted to the screening in the random-phase approximation on r²SCAN's bands, its inverse range is 1.46 Å⁻¹.", "The search can still miss a lower structure. In 91 settled defects of a random sample, twelve further random starting structures at each charge that they held lowered the least energy at some Fermi level by over 0.1 eV in 11, in r²SCAN's first supercell. The median of those falls was 0.4 eV (17% of the gap), and the largest 1.9 eV. Counting unstable charges too, 27 of 424 states fell by over 0.1 eV. This record's values include no such further random structures.", "To scale any error here, 0.1 eV is 3.1% of this crystal's gap in HSE06. The tests and other runs of ours that the methods' notes cite mostly used earlier builds of the programs."], "on r²SCAN": ["Aligned by the mean electrostatic potential, HSE06's valence-band top lies 0.96 eV below r²SCAN's, and its conduction-band bottom 0.30 eV above r²SCAN's, whose gap is 2.01 eV with the supercell's settings. Unless it is said below, a deep level stays put while those edges move, so its depth changes by that edge's shift.", "With r²SCAN, VASP also relaxed the states that are stable or nearly so in a larger supercell, of 280 atoms whose images lie 16.2 Å apart, and corrected them likewise. That changed their energies by −0.04 eV at +1. The results include those changes, while the structures are the first cell's. Any other charge takes the change of the nearest one that was repeated. Counting from the valence-band top, the first cell alone gave (+1/0) shallow, about 0.028 eV from the conduction-band bottom by a hydrogen-like model.", "The level (+1/0) is shallow: no deeper state of its electron was found by a search that began in PBEsol, and a hydrogen-like model with a calculated band mass of 0.25 free-electron masses binds it by roughly 0.028 eV.", "At a charge of +1, it has 3 Zn at 2.48 to 2.54 Å, 1 Sn at 2.56 Å and 1 O at 3.00 Å, where O had 3 Zn at 1.97 to 2.11 Å and 1 Sn at 2.03 Å, and lies 0.4 Å off the site, and one Zn atom has moved 0.9 Å away from the defect's site.", "These energies put the crystal 7 meV per atom above its competing phases of other formulas, which is within the functional's error, so it is taken as level with them, which narrows the chemical potentials' range or fixes them.", "Br₂ and O₂ are taken as no richer than at 1000 K and 1 bar, and all else is at 0 K. With the Fermi level less than 0.92 eV above the valence-band top its energy is below zero, so it would form until it had pushed the Fermi level back.", "The supercell's shape and volume were held, and the strain around this Br reaches its images, so the formation energies may be too high or too low.", "HSE06 often makes so wide a gap too narrow, by a few tenths of an eV or, in the widest, by over 2 eV, so levels may lie further from one edge or both than is given, and one just inside the true gap may be missed. The edges' error also passes into the formation energies of charged states, and of those with a shallow or localised carrier.", "The chemical potentials rest on energies at 0 K in r²SCAN, by our DFT code, of the elements, the host and any competing phases, each relaxed within its symmetry and searched for lower magnetic states in small cells. Those phases were picked from lists of known and predicted crystals by earlier calculations and learned potentials' estimates, so one may have been missed. Unmeasured cells that seem to be only the host with a little of the guest weren't counted."], "on HSE06": ["Our DFT code then relaxed the perfect cell and two of the defect's structures in HSE06, on the same lattice. The perfect cell's atoms moved by up to 0.02 Å, which gained 0.13 eV, and the defect's structures were given the same moves beforehand. The valence-band top and the gap of 3.31 eV are HSE06's by our DFT code for the crystal's own cell, whose atoms were relaxed likewise, but on a k-mesh and with its symmetry kept. That widened the gap by 0.04 eV.", "At each structure's end our DFT code searched for a lower electronic state, with the net spin free. The atoms were held in that search, so it can miss a state that is lower only once they have moved. For the states that count it found none more than 0.03 eV lower.", "With r²SCAN, VASP also relaxed the states that are stable or nearly so in a larger supercell, of 280 atoms whose images lie 16.2 Å apart, and corrected them likewise. That changed their energies by −0.04 eV at +1. HSE06 wasn't run in that cell, and its energies at those charges are given the same changes. Any other charge takes the change of the nearest one that was repeated.", "As the Fermi level rises through the gap, the defect's charge goes from +1 to 0. (+1/0) is shallow: no deeper state of its electron was found, and a hydrogen-like model with a calculated band mass of 0.25 free-electron masses binds it by roughly 0.028 eV. No negative state was found to be stable in the gap.", "Counting from the valence-band top, the study from r²SCAN's energies, in HSE06's gap of 3.27 eV on r²SCAN's structure, has (+1/0) shallow, about 0.028 eV from the conduction-band bottom by a hydrogen-like model.", "At a charge of +1, it has 3 Zn at 2.47 to 2.54 Å, 1 Sn at 2.56 Å and 1 O at 3.01 Å, where O had 3 Zn at 1.98 to 2.12 Å and 1 Sn at 2.03 Å, and lies 0.4 Å off the site, and one Zn atom has moved 0.9 Å away from the defect's site.", "In HSE06 some of the charge is in a band at a charge of 0, so that state is left out.", "The defect's own relaxation in HSE06 gained 0.03 eV at +1.", "These further numbers aren't settled. A state at a charge of 0 isn't counted, since some of the charge is in a band. If it is counted, then by HSE06's own states, at +1 and 0, (+1/0) lies 0.50 eV inside the conduction band. The energy of so spread an electron depends on the cell. At its one k-point, the perfect crystal's lowest empty level lies 0.71 eV above the conduction-band bottom, and the electron gains up to 0.10 eV by exchange with itself.", "A shallow level's depth isn't the hybrid's own, since the model takes the mass and permittivity that the study in r²SCAN used. HSE06 often makes so wide a gap too narrow, by a few tenths of an eV or, in the widest, by over 2 eV, so levels may lie further from one edge or both than is given, and one just inside the true gap may be missed."], "on DD-RSH-CAM": ["Our DFT code then relaxed the perfect cell and two of the defect's structures in DD-RSH-CAM, on the same lattice. The perfect cell's atoms moved by up to 0.04 Å, which gained 0.55 eV, and the defect's structures were given the same moves beforehand. The valence-band top and the gap of 4.78 eV are DD-RSH-CAM's by our DFT code for the crystal's own cell, whose atoms were relaxed likewise, but on a k-mesh and with its symmetry kept. That widened the gap by 0.08 eV. DD-RSH-CAM's share of exact exchange falls from 100% at short range to 24% at long range, which is the inverse of the crystal's electronic permittivity, and is half way between at 0.3 Å.", "At each structure's end our DFT code searched for a lower electronic state, with the net spin free. The atoms were held in that search, so it can miss a state that is lower only once they have moved. For the states that count it found none more than 0.03 eV lower.", "With r²SCAN, VASP also relaxed the states that are stable or nearly so in a larger supercell, of 280 atoms whose images lie 16.2 Å apart, and corrected them likewise. That changed their energies by −0.04 eV at +1. DD-RSH-CAM wasn't run in that cell, and its energies at those charges are given the same changes. Any other charge takes the change of the nearest one that was repeated.", "As the Fermi level rises through the gap, the defect's charge goes from +1 to 0. (+1/0) is shallow: no deeper state of its electron was found, and a hydrogen-like model with a calculated band mass of 0.25 free-electron masses binds it by roughly 0.028 eV. No negative state was found to be stable in the gap.", "Counting from the valence-band top, the study from r²SCAN's energies, in HSE06's gap of 3.3 eV, has (+1/0) shallow, about 0.028 eV from the conduction-band bottom by a hydrogen-like model.", "At a charge of +1, it has 3 Zn at 2.48 to 2.54 Å and 1 Sn at 2.56 Å, where O had 3 Zn at 1.99 to 2.12 Å and 1 Sn at 2.01 Å, and lies 0.4 Å off the site, and one Zn atom has moved 0.9 Å away from the defect's site.", "In DD-RSH-CAM some of the charge is in a band at a charge of 0, so that state is left out.", "The defect's own relaxation in DD-RSH-CAM gained 0.04 eV at +1.", "These further numbers aren't settled. A state at a charge of 0 isn't counted, since some of the charge is in a band. If it is counted, then by DD-RSH-CAM's own states, at +1 and 0, (+1/0) lies 0.21 eV inside the conduction band. The energy of so spread an electron depends on the cell. At its one k-point, the perfect crystal's lowest empty level lies 0.74 eV above the conduction-band bottom, and the electron gains up to 0.40 eV by exchange with itself.", "A shallow level's depth isn't the hybrid's own, since the model takes the mass and permittivity that the study in r²SCAN used. In our tests on oxides of Zn, Cd or main-group metals, DD-RSH-CAM's gap was usually wider than the measured one, in nine of them by 0.7 eV on average. So this gap may be too wide, and levels may lie nearer one edge or both than is given."]}, "run_times": ["HSE06 single point, with a search for lower states, in our DFT code (112 atoms): 18 s on one H100.", "HSE06 relaxation, with a search for lower states, in our DFT code (112 atoms): 21 s on one H200.", "HSE06 band edges of the host in our DFT code (28 atoms): 30 s on 16 vCPUs (AMD EPYC).", "HSE06 relaxation of the host's own cell in our DFT code (28 atoms): 87 s on 8 vCPUs (AMD EPYC).", "HSE06 band edges of the host in our DFT code (28 atoms): 61 s on 8 vCPUs (AMD EPYC).", "HSE06 relaxation, with a search for lower states, in our DFT code, 2 runs (112 atoms): 612 to 1,682 s each on 16 vCPUs (Intel Xeon).", "DD-RSH-CAM single point, with a search for lower states, in our DFT code (112 atoms): 419 s on 16 vCPUs (AMD EPYC).", "DD-RSH-CAM relaxation, with a search for lower states, in our DFT code, 3 runs (112 atoms): 544 to 2,492 s each on 16 vCPUs (AMD EPYC, Intel Xeon).", "DD-RSH-CAM band edges of the host in our DFT code (28 atoms): 41 s on 16 vCPUs (AMD EPYC).", "DD-RSH-CAM relaxation of the host's own cell in our DFT code (28 atoms): 169 s on 8 vCPUs (Intel Xeon).", "DD-RSH-CAM band edges of the host in our DFT code (28 atoms): 123 s on 8 vCPUs (AMD EPYC).", "HSE06 single point of a reference in our DFT code, 2 runs (2 to 4 atoms): 10 to 15 s each on 8 vCPUs (AMD EPYC).", "r²SCAN single point, with a search for lower states, in our DFT code, 2 runs (112 atoms): 63 to 183 s each on 16 vCPUs (Intel Xeon).", "r²SCAN single point of a reference in our DFT code, 2 runs (2 to 4 atoms): 4 to 9 s each on 8 vCPUs (AMD EPYC, Intel Xeon)."]}